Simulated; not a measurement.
{"formula": "Sr3Cu9Ga2", "space_group": "Immm", "property": "optical response and colour of a metal", "method": {"name": "r²SCAN", "program": "dft", "known_error": "In our tests on 21 metals, its reflectance near 633 nm missed the measured one by 4 percentage points in the median, but by 19 to 28 in copper, TiN and AuAl₂, and in an earlier test by 38 in VN."}, "notes": ["The spectrum is that of independent particles, without local fields or spin–orbit coupling. The free electrons' damping isn't calculated, but taken as 0.1 eV. The transitions between bands are smeared by 0.1 eV, and their lifetimes, which would smooth peaks and dips, are left out.", "A reflectance is a flat surface's at normal incidence, and the colour is that of its mirror reflection in daylight. They and ε are means over polarisations. The film is free-standing and has that mean ε, and the sunlight is AM1.5G. The sphere is far smaller than the wavelength, and a value for a range is a mean over photon energy.", "r²SCAN puts the filled d bands of Cu too high, so any transitions from them begin too low, in a true metal by some tenths of an eV.", "The lowest plasmon is taken as the first energy at which ε₁ rises through zero with an ε₂ under 2, or under 5 if that zero is sharp. The strongest peak of energy loss can lie far higher. Over 8 eV ε₁ often grazes zero, so the plasmon can be many eV wide, and another zero could have counted. Its energy hasn't been tested against measurement."], "values": {"unscreened_plasma_energy_of_free_electrons_eV": 4.33, "least_unscreened_plasma_energy_over_polarisations_eV": 2.44, "polarisation_of_plasmon_and_onset": "along c", "lowest_plasmon_eV": 10.96, "interband_onset_eV": null, "reflectance_percent": {"450 nm": 52, "550 nm": 58, "633 nm": 65, "650 nm": 66}, "permittivity_at_633_nm": {"ε1": -8.3, "ε2": 10}, "interband_ε2": {"0.5 eV": 82, "0.75 eV": 46, "1 eV": 29, "1.25 eV": 21, "1.5 eV": 15, "2 eV": 9.7, "3 eV": 6.2, "5 eV": 4.4}, "plasmonic_quality_−ε1/ε2_at_633_nm": 0.82, "colour_CIELAB": {"L*": 81, "a*": 2, "b*": 6, "C*": 7}, "sunlight_absorbed_by_an_opaque_piece_percent": 34, "daylight_through_a_10_nm_film_percent": 40, "width_of_hyperbolic_range_eV": 0.0, "absorption_of_a_small_sphere_in_water_um2_per_um3": {"400 to 700 nm": 29, "700 to 1350 nm": 4.9}, "mean_interband_ε2_from_800_to_2500_nm": 34}, "structure": {"cell": {"a": 4.189, "b": 10.096, "c": 12.339}, "sites": [["Sr", "2a", 0, 0, 0], ["Sr", "4i", 0, 0, 0.3025], ["Cu", "2d", 0.5, 0, 0.5], ["Cu", "8l", 0, 0.2856, 0.1051], ["Cu", "8l", 0, 0.2902, 0.3043], ["Ga", "4h", 0, 0.2278, 0.5]], "relaxed_in": "r²SCAN", "starting_structure": "a calculated one from the Alexandria database"}, "ground_state": {"method": "r²SCAN", "program": "dft", "energy_above_hull_meV_per_atom": 67, "magnetic_order": "none"}, "notes_on_the_results": {"notes": ["The free electrons' plasma energy is 4.33 eV (5.0 along a, 2.4 along b and 5.0 along c). The plasmon is given for light polarised along c, where the crystal conducts best. That polarisation's ε₁ first rises through zero at 3.75 eV, but with an ε₂ of 5.9 that is too damped to count as a plasmon. The lowest zero that is sharp, or has little loss, is the plasmon at 10.96 eV.", "For light polarised along c, the ε₂ of the transitions between bands is already over 1 at 0.3 eV, the lowest energy that is looked at, so no onset is given. A clear window, in which it stays under 1 just above the plasmon, is looked for only where the plasmon lies under 5 eV.", "At 633 nm, by axis, ε is −12 + 10i along a, −3.0 + 12i along b and −10 + 8.2i along c. Depending on the polarisation, it reflects 71% along a, 51% along b and 71% along c, a contrast of 20 points.", "Between 0.5 and 5 eV, a small sphere of it in water absorbs with its most prominent peak at 3.26 eV, where its cross-section for each volume is 59 μm² per μm³ and ε is −2.4 + 4.8i for the polarisation that absorbs most. By 5 eV that cross-section has risen further, to 105. The sphere's plasmon needs ε₁ near −3.5 and a small ε₂.", "From 4.27 eV to 4.98 eV, ε₁ is negative for one polarisation and positive for another, and that is the widest of several such stretches. But to count as hyperbolic it has to be larger in size than ε₂ in both, and no such range is 0.05 eV wide. Within that stretch it comes nearest at 4.60 eV, where ε is −2.7 + 4.3i along a, 0.21 + 5.1i along b and −2.1 + 5.6i along c."]}, "run_times": {"this_property": ["r²SCAN single point with independent-particle optics (14 atoms, 288 k-points, 144-point k-mesh for the optics, 207 bands, k·p interpolation between the k-points): 69 s on 16 vCPUs (Intel Xeon)."]}}